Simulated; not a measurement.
{"material": "amorphous Tm₀.₇La₀.₃O₁.₅ on GaN", "family": "amorphous insulators on GaN and silicon carbide", "design": {"channel": "GaN", "host": "Tm", "guest": "La", "share": 0.3, "nitrogen": 0}, "what": "band alignment of amorphous Tm₀.₇La₀.₃O₁.₅ on GaN(0001)", "method": "The line-up is the mean of 10 stacks in r²SCAN, and the insulator's edges are the median of 6 vibrating cells in dielectric-dependent PBE0. All were quenched with the learned potential PET-MAD. The channel's edges are HSE06's, with spin–orbit coupling. The code is our DFT code, but for the channel's lattice and spin–orbit shift and the permittivity, which are VASP's. The interfaces are abrupt, with no interlayer. A stack has a gap if r²SCAN gives it over 0.3 eV at its one k-point. The others are averaged in, and the barriers are unsound if they are the majority. The optical permittivity is from r²SCAN in VASP.", "check_against_measurements": {"summary": "Barriers for holes were compared with 18 photoemission values from three groups, mostly of simple oxides on GaN. A change of insulator within one group's values was 0.63 eV off, against 1.03 eV for predicting no change, but among the metal oxides alone it was hardly better than predicting no change. Barriers for electrons failed the same check (1.6 eV off, no better than no change), and oxynitrides, the interface's own dipole and the other properties are unchecked.", "properties": {"barrier for holes": {"bar": "missed, with an error in a change of 0.63 eV, where 0.5 was allowed and predicting no change gives 1.03", "least_change_taken_as_resolved": "0.65 eV"}}, "failed": {"barrier for electrons": "an error in a change of 1.63 eV, against a bar of 0.50 and 1.60 for predicting no change"}}, "known_limit": "Against 12 measured cases on GaN and SiC, ten of this method's conduction edges were within about 0.8 eV, as often high as low. MgO's was about 3 eV too low, and that of an oxide of Al and Ti 1.5 eV too high. So a change in the barrier for electrons between insulators was no better than predicting none. Where our DFT code holds a lanthanide's 4f shell in the core, it uses pslibrary's PAW files with an added f projector. That projector was set by agreement with VASP, so a repeat in VASP isn't wholly independent.", "caveats": ["The learned potential treated Tm as Lu. DFT has Tm with its 4f shell in the core, so the edges leave out any 4f levels.", "By our own rule, a cell is partly crystallised if its cations' strongest Bragg peak is over half a perfect crystal's. Glassy ones have 0.15 to 0.4 of it, and some lie between.", "The hybrid's gaps of these glasses can miss those of real films by about 2 eV either way. Silica's is 9.9 eV against a measured 8.9 (Afanas'ev and Stesmans, 2000), and MgO's barriers on GaN are 2.3 eV for holes and 0.1 for electrons, against a measured 1.2 and 2.8 (Supardan and colleagues, 2019)."], "percent_of_stacks_with_a_gap": 100.0, "channel_gap_ev": 3.154, "values": {"electron_barrier_ev": 1.441, "hole_barrier_ev": 0.856, "insulator_gap_ev": 5.451, "density_g_cm3": 7.767, "optical_permittivity": 3.812}, "standard_errors_of_sampling": {"electron_barrier_ev": 0.114, "hole_barrier_ev": 0.105, "insulator_gap_ev": 0.044, "density_g_cm3": 0.031, "optical_permittivity": 0.013}, "partly_crystallised_but_counted_with_the_rest": {"stacks": "1 of 10", "cells_of_the_glass": "0 of 6"}, "definitions": "The barrier for holes is the channel's valence edge less the insulator's, and that for electrons is the insulator's conduction edge less the channel's. By our own rule, the glass's valence edge passes over one filled level for every 20 anions, which in oxides usually puts it 0.2 to 0.7 eV under the highest, and with nitrogen can put it further. Its conduction edge passes over up to as many empty levels that are spread over fewer than ten atoms.", "run_times": ["r²SCAN and HSE06 on the channel's crystal in our DFT code (4 atoms): 11 s on 16 vCPUs (Intel Xeon).", "melt, quench and vibrations of the glass with PET-MAD, 6 runs (100 atoms): 1,461 to 2,116 s each on 4 vCPUs (AMD EPYC).", "r²SCAN relaxation of the glass in our DFT code, 6 runs (100 atoms): 151 to 669 s each on 16 vCPUs (AMD EPYC, Intel Xeon).", "levels of the glass in our DFT code, once with HSE06 and twice with dielectric-dependent PBE0, 6 runs (100 atoms): 406 to 1,435 s each on 16 vCPUs (Intel Xeon).", "melt and quench of the insulator on the channel with PET-MAD, 10 runs (277 atoms): 900 to 4,886 s each on 16 vCPUs (AMD EPYC).", "r²SCAN relaxation of the stack in our DFT code, 10 runs (367 atoms): 491 to 1,973 s each on 16 vCPUs (AMD EPYC, Intel Xeon)."]}